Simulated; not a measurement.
{"formula": "BaCaAu4Bi2", "space_group": "R-3m", "property": "electric field gradients and quadrupole couplings", "method": {"name": "r²SCAN+rVV10", "program": "dft", "known_error": "These runs use's own PAW data, which differ from the ground state's."}, "notes": ["Spin–orbit coupling is left out, which can move the gradients at and beside Au and Bi. In our tests it moved some heavy elements' by next to nothing, and Bi's in Bi₂Se₃ by over half."], "values": {"sites": {"Ba": {"Vzz_1e21_V_per_m2": 0.04, "asymmetry": 0.0, "isotope": "137Ba", "quadrupole_coupling_size_MHz": 0.255, "highest_NQR_line_MHz": 0.127}, "Ca": {"Vzz_1e21_V_per_m2": 0.25, "asymmetry": 0.0, "isotope": "43Ca", "quadrupole_coupling_size_MHz": 0.247, "highest_NQR_line_MHz": 0.053}, "Au1": {"Vzz_1e21_V_per_m2": -7.69, "asymmetry": 0.0, "isotope": "197Au", "quadrupole_coupling_size_MHz": 102, "highest_NQR_line_MHz": 50.9}, "Au2": {"Vzz_1e21_V_per_m2": 20.2, "asymmetry": 0.0, "isotope": "197Au", "quadrupole_coupling_size_MHz": 268, "highest_NQR_line_MHz": 134}, "Bi": {"Vzz_1e21_V_per_m2": -17.5, "asymmetry": 0.0, "Vzz_axis": "along c (towards a neighbouring Au)", "isotope": "209Bi", "quadrupole_coupling_size_MHz": 179, "highest_NQR_line_MHz": 29.8}}}, "structure": {"cell": {"a": 5.034, "c": 27.338}, "sites": [["Ba", "3a", 0, 0, 0], ["Ca", "3b", 0, 0, 0.5], ["Au", "6c", 0, 0, 0.1345], ["Au", "6c", 0, 0, 0.393], ["Bi", "6c", 0, 0, 0.2446]], "relaxed_in": "r²SCAN+rVV10", "starting_structure": "a calculated one from the Alexandria database"}, "ground_state": {"method": "r²SCAN+rVV10", "program": "dft", "energy_above_hull_meV_per_atom": 136, "magnetic_order": "none"}, "notes_on_the_results": {"notes": ["The gradients are for atoms at rest. Vzz is the tensor's principal value of largest size. A coupling is the size of eQVzz/h, for the isotope's tabulated quadrupole moment Q (Stone, IAEA, INDC(NDS)-0833, 2021, and for Bi arXiv:2503.19488). A site's number counts its element's sites in the structure's order.", "By Löwdin's projections in the DFT code, Bi's p orbital along the axis of Vzz holds 1.20 electrons, and the two across it 1.14 each on average. These counts move charge from anions to cations, so they compare only between sites with like neighbours, and to about 0.03 electron. In our tests an imbalance of under 0.2 electron followed the gradient poorly.", "The gradient at Au1 and Au2 is less sure than the known error says. Those of linear gold(I) were 11 to 38% too small, and those of square-planar gold(III) up to 1.9 mm/s off, most of all where the measured one is near zero.", "At Ba, Ca, Au1 and Au2, a coarser mesh of k-points may change the gradient by up to a quarter, or by 0.04 × 10²¹ V/m² where it is small."]}, "run_times": {"this_property": ["r²SCAN+rVV10 single point with electric field gradients (8 atoms, 2,048 k-points): 2.4 min on 4 vCPUs (Intel Xeon).", "r²SCAN+rVV10 single point with electric field gradients on a coarser k-mesh as a check (8 atoms, 1,323 k-points): 66 s on 4 vCPUs (Intel Xeon).", "r²SCAN+rVV10 single point (8 atoms, 500 k-points): 19 s on 4 vCPUs (AMD EPYC).", "Together these used 15 vCPU-minutes."]}}